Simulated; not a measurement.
{"formula": "Y8Si3PS4", "space_group": "R-3m", "property": "electric field gradients and quadrupole couplings", "method": {"name": "r²SCAN", "program": "dft", "known_error": "In our tests on 74 crystals, 83 quadrupole couplings of various elements lay typically 10% from the measured ones, and within 25% four times in five, though small ones can be far off."}, "notes": ["The gradients are for atoms at rest. Vzz is the tensor's principal value of largest size. A coupling is the size of eQVzz/h, for the isotope's tabulated quadrupole moment Q (Stone, IAEA, INDC(NDS)-0833, 2021). A site's number counts its element's sites in the structure's order."], "caution": "Some of these results are doubtful; see the notes after them.", "values": {"sites": {"Y1": {"Vzz_1e21_V_per_m2": 0.94, "asymmetry": 0.0}, "Y2": {"Vzz_1e21_V_per_m2": 1.91, "asymmetry": 0.56}, "Si": {"Vzz_1e21_V_per_m2": 0.25, "asymmetry": 0.73}, "P": {"Vzz_1e21_V_per_m2": 0.94, "asymmetry": 0.0}, "S1": {"Vzz_1e21_V_per_m2": -1.48, "asymmetry": 0.0, "Vzz_axis": "along c", "isotope": "33S", "quadrupole_coupling_size_MHz": 2.49, "highest_NQR_line_MHz": 1.25}, "S2": {"Vzz_1e21_V_per_m2": -1.55, "asymmetry": 0.24, "Vzz_axis": "at 40° to its shortest bond (to Y)", "isotope": "33S", "quadrupole_coupling_size_MHz": 2.6, "highest_NQR_line_MHz": 1.31}}}, "structure": {"cell": {"a": 8.055, "c": 19.754}, "sites": [["Y", "6c", 0, 0, 0.2488], ["Y", "18h", 0.1666, 0.8334, 0.5809], ["Si", "9d", 0.5, 0, 0.5], ["P", "3b", 0, 0, 0.5], ["S", "3a", 0, 0, 0], ["S", "9e", 0.5, 0, 0]], "relaxed_in": "r²SCAN", "starting_structure": "a calculated one from the Alexandria database"}, "ground_state": {"method": "r²SCAN", "program": "dft", "energy_above_hull_meV_per_atom": 28, "magnetic_order": "none"}, "notes_on_the_results": {"notes": ["By Löwdin's projections, S1's p orbital along the axis of Vzz holds 1.60 electrons, and the two across it 1.60 each on average; S2's p orbital along the axis of Vzz holds 1.60 electrons, and the two across it 1.60 each on average. These counts move charge from anions to cations, so they compare only between sites with like neighbours, and to about 0.03 electron. In our tests an imbalance of under 0.2 electron followed the gradient poorly.", "At Y1, Y2, Si and P, a coarser mesh of k-points may change the gradient by up to a quarter, or by 0.04 × 10²¹ V/m² where it is small."]}, "run_times": {"this_property": ["r²SCAN single point with electric field gradients (16 atoms, 8×8×8 k-mesh): 10 s on 16 vCPUs (AMD EPYC).", "r²SCAN single point with electric field gradients (16 atoms, 6×6×6 k-mesh): 18 s on 4 vCPUs (AMD EPYC).", "r²SCAN single point (16 atoms, 700 k-points): 22 s on 16 vCPUs (AMD EPYC).", "Together these used 9.7 vCPU-minutes."]}}